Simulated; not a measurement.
{"formula": "LaNiRhP2", "space_group": "P4/nmm", "property": "relaxed structure and formation energy", "method": {"name": "r²SCAN", "program": "dft", "known_error": "On compounds other than oxides and halides in our tests, it missed measured formation enthalpies by 0.06 eV per atom and volumes by 1.6% on average. Its competing phases and elements may have used any of our builds. Put on one zero, their energies agreed within 0.13 meV per atom in nine of ten, but about one magnetic run in fifty ended in another state."}, "notes": ["A learned potential took the relaxation's first steps, and DFT finished it. No distortion of lower symmetry was looked for, except any that an order of spins or orbitals brings, so the crystal may be unstable against one.", "The hull is built from a list of measured and predicted phases of these elements, in the same method. Most of those were relaxed by a learned potential and then loosely by DFT, which in a few left the potential's cell as it was.", "In our tests the cohesive energies of 22 transition metals missed by 0.4 eV per atom on average, and a compound carries its elements' errors in proportion.", "The states at the Fermi level are averaged over about 0.1 eV.", "A label such as P1 counts that element's sites, in the structure's order.", "Our list of phases has no other structure of this formula, so none was compared."], "values": {"formation_energy_eV_per_atom": -1.13, "energy_above_hull_meV_per_atom": 30, "cohesive_energy_eV_per_atom": 5.29, "band_gap_eV": 0.0, "states_at_fermi_level_per_eV_per_atom": 0.47, "unenhanced_sommerfeld_coefficient_mJ_per_K2_per_mol_of_atoms": 1.11, "density_g_per_cm3": 7.34, "volume_Å3_per_atom": 16.4, "magnetic_order": "none", "dimensions_of_bonding": 3, "is_polar": false, "nearest_neighbours_Å": {"Rh–P": 2.34, "Ni–P": 2.39, "La–Ni": 3.11}, "neighbours": {"La": "4 Ni at 3.11 Å, 8 P at 3.17 Å and 5 Rh (4 at 3.24 and 1 at 3.43 Å) [1 more P at 3.46 Å]", "Ni": "4 P at 2.39 Å, 4 Ni at 2.96 Å and 4 La at 3.11 Å [NiP₄ tetrahedron, angles 104 to 122°]", "Rh": "5 P (4 at 2.34 and 1 at 2.48 Å) and 5 La (4 at 3.24 and 1 at 3.43 Å) [distorted RhP₅ square pyramid]", "P1": "4 Rh at 2.34 Å and 4 La at 3.17 Å", "P2": "4 Ni at 2.39 Å, 1 Rh at 2.48 Å and 4 La at 3.17 Å"}, "shortest_distances_of_other_pairs_Å": {"Rh–Rh": 3.63}, "lowest_mixture_of_other_formulas": [{"formula": "LaNi5P3", "space_group": "Cmcm", "share_of_atoms": 0.36, "formation_energy_eV_per_atom": -0.864, "structure_is_from": "the Materials Project"}, {"formula": "LaP", "space_group": "Fm-3m", "share_of_atoms": 0.32, "formation_energy_eV_per_atom": -1.823, "structure_is_from": "the Materials Project"}, {"formula": "Rh2P", "space_group": "Fm-3m", "share_of_atoms": 0.28, "formation_energy_eV_per_atom": -0.844, "structure_is_from": "the Materials Project"}, {"formula": "RhP2", "space_group": "P2_1/c", "share_of_atoms": 0.04, "formation_energy_eV_per_atom": -0.741, "structure_is_from": "the Materials Project"}], "energy_above_that_mixture_meV_per_atom": 30}, "structure": {"origin_choice": 2, "cell": {"a": 4.182, "c": 9.375}, "sites": [["La", "2c", 0.25, 0.25, 0.2463], ["Ni", "2a", 0.75, 0.25, 0], ["Rh", "2c", 0.25, 0.25, 0.6124], ["P", "2b", 0.75, 0.25, 0.5], ["P", "2c", 0.25, 0.25, 0.8769]], "relaxed_in": "r²SCAN", "before_relaxation": {"source": "a calculated one from the Open Quantum Materials Database", "space_group": "P4/nmm", "origin_choice": 2, "cell": {"a": 4.19, "c": 9.413}, "sites": [["La", "2c", 0.25, 0.25, 0.2462], ["Ni", "2a", 0.75, 0.25, 0], ["Rh", "2c", 0.25, 0.25, 0.6151], ["P", "2b", 0.75, 0.25, 0.5], ["P", "2c", 0.25, 0.25, 0.8761]]}}, "notes_on_the_results": {"notes": ["Through its 8 P, La shares faces with 4 La and 5 Rh, edges with 4 La and 4 Ni, and corners with 4 La, 8 Ni and 4 Rh. Through its 4 P, Ni shares edges with 4 La and 4 Ni, and corners with 8 La, 4 Ni (Ni–P–Ni 122°) and 4 Rh. Through its 5 P, Rh shares faces with 5 La, edges with 4 Rh, and corners with 4 La, 4 Ni and 4 Rh (Rh–P–Rh 126°).", "The formation energy is relative to double hcp La, ferromagnetic fcc Ni, fcc Rh and black P (measured enthalpies usually start from red P or else from white P, which lies higher).", "No lower state came from starting with parallel or opposed spins."]}, "run_times": {"relaxation_and_ground_state": ["The learned potential PET-OMat, first guess at the structure, which DFT may not use (10 atoms): 13 s on 4 vCPUs (AMD EPYC).", "r²SCAN single point, 10 runs: from 8 s (10 atoms, 196 k-points, light settings) to 53 s (20 atoms, 98 k-points, spin-polarised, light settings) on 4 vCPUs (Intel Xeon), summing to 3.6 min.", "r²SCAN single point, 2 runs (20 atoms, spin-polarised, light settings): 11 s (108 k-points) and 17 s (100 k-points) on 16 vCPUs.", "r²SCAN relaxation (10 atoms, 256 k-points, 5 steps): 6 s on 16 vCPUs (AMD EPYC).", "r²SCAN single point with band energies (10 atoms, 294 k-points, bands at 144 k-points): 8 s on 16 vCPUs (Intel Xeon).", "Together these used 26 vCPU-minutes."]}}